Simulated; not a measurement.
{"formula": "CaGeO3", "space_group": "P-1", "property": "point defect", "of": {"defect": "Sb on Ge's site", "site": ["Ge", "2i", 0.2251, 0.1063, 0.3184]}, "method": {"name": "HSE06 supercell at one k-point, with the atoms relaxed from where r²SCAN left them after a search in PBEsol, and corrected for its size, with r²SCAN's changes of energy in a larger supercell of 150 atoms", "program": "VASP 6.6.1, with our DFT code for the band gap and the permittivities, and pydefect 0.10.1 for the correction", "known_error": "Twenty donors' levels were 0.13 eV from measured ones on average, but the eight deeper than 0.1 eV were 0.3 off and the worst 1.2; those tests had no larger supercell and no relaxation in the hybrid."}, "notes": ["Only the nearest neighbours are listed, so longer bonds may be left out. An element's sites are numbered in the order in which the structure lists them.", "The remaining notes are on the crystal's structure and ground state.", "A real form can lie above another if it is made at high pressure or temperature. DFT can also misrank two forms, as r²SCAN puts rutile above anatase, and hcp Co above bcc.", "The gap in r²SCAN is typically 20 to 30% too narrow, by our tests."], "caution": "Some of these results are doubtful; see the notes after them.", "structure": {"cell": {"a": 7.301, "b": 7.543, "c": 8.135, "alpha": 103.48, "beta": 94.69, "gamma": 90.11}, "sites": [["Ca", "2i", 0.0305, 0.2536, 0.0124], ["Ca", "2i", 0.2586, 0.9268, 0.7078], ["Ca", "2i", 0.2613, 0.426, 0.7084], ["Ge", "2i", 0.2221, 0.5558, 0.3223], ["Ge", "2i", 0.2251, 0.1063, 0.3184], ["Ge", "2i", 0.4466, 0.7738, 0.0945], ["O", "2i", 0.026, 0.5735, 0.192], ["O", "2i", 0.0278, 0.0239, 0.1883], ["O", "2i", 0.2252, 0.6373, 0.538], ["O", "2i", 0.2304, 0.1267, 0.5321], ["O", "2i", 0.2594, 0.3197, 0.2707], ["O", "2i", 0.2892, 0.7257, 0.9194], ["O", "2i", 0.3165, 0.2292, 0.904], ["O", "2i", 0.4186, 0.6296, 0.2387], ["O", "2i", 0.421, 0.9969, 0.2261]], "relaxed_in": "r²SCAN", "starting_structure": "a measured one from the Crystallography Open Database"}, "values": {"host_band_gap_eV": 5.49, "stable_charges": [1, 0, -1], "transition_levels": [{"charges": "+1/0", "above_valence_band_eV": 3.26, "below_conduction_band_eV": 2.23}, {"charges": "0/-1", "above_valence_band_eV": 3.46, "below_conduction_band_eV": 2.03}], "capture_of_a_carrier": {"charge_before": 0, "captures": "hole", "zero_phonon_line_eV": 3.26, "relaxation_energy_eV": 1.87, "mean_phonon_energy_meV": 52, "huang_rhys_factor": 36.1, "classical_barrier_to_nonradiative_capture_eV": 0.26, "emission_peak_if_radiative_eV": 1.4, "emission_width_at_300_K_eV": 0.84}}, "ground_state": {"method": "r²SCAN", "program": "our DFT code", "energy_above_hull_meV_per_atom": 12, "magnetic_order": "none"}, "notes_on_the_results": {"notes": ["Charges from +1 to −1 were calculated, in a supercell of 60 atoms whose images lie 9.7 Å apart. There, at one mean-value k-point, away from Γ, VASP relaxed 49 defect structures with PBEsol, and then, with r²SCAN, the best at each charge that the defect held. A relaxation stops, often at its first step in the second functional, once it is predicted to gain under 4 meV more in the first or 8 meV in the second, and that gain is counted. One that runs out of steps may have up to 50 meV left. The size correction (after Kumagai and Oba) uses a static permittivity of 7.3 to 8.2 by axis. Each of three sites of Ge had its own search through the charges. The numbers here are for the site Ge2, on which the defect costs least in r²SCAN, to within 0.05 eV, at a charge of 0.", "VASP then relaxed the perfect cell and three of the defect's structures in HSE06, on the same lattice. The perfect cell's atoms moved by up to 0.02 Å, which gained 0.04 eV, and the defect's structures were given the same moves beforehand. The valence-band top is the perfect cell's highest level, moved by r²SCAN's step from its k-point to the true top. The gap of 5.49 eV is HSE06's by our DFT code on r²SCAN's structure, plus the 0.07 eV by which relaxing widened it at the cell's k-point.", "With r²SCAN, VASP also relaxed the states that are stable or nearly so in a larger supercell, of 150 atoms whose images lie 12.3 Å apart, and corrected them likewise. That changed their energies by +0.01 eV at +1, +0.04 eV at 0 and +0.13 eV at −1. HSE06 wasn't run in that cell, and its energies at those charges are given the same changes.", "As the Fermi level rises through the gap, the defect's charge goes from +1 to 0, then −1. (+1/0) lies 3.26 eV above the valence-band top and 2.23 eV below the conduction-band bottom. (0/−1) lies 3.46 eV above the valence-band top and 2.03 eV below the conduction-band bottom.", "Counting from the valence-band top, the study from r²SCAN's energies, in HSE06's gap of 5.42 eV on r²SCAN's structure, has (+1/0) at 3.05 eV; (0/−1) at 3.37 eV.", "At a charge of +1, it has 4 O at 1.83 to 1.88 Å, where Ge had 4 O at 1.70 to 1.78 Å, and one O atom has moved 0.8 Å off its site. At a charge of 0, with one unpaired electron and 84% of the atoms' spin on two O and one Sb, it has 4 O at 1.91 to 2.05 Å, where Ge had 4 O at 1.70 to 1.78 Å, and lies 0.3 Å off the site, and one O atom has moved 0.8 Å off its site. At a charge of −1, it has 3 O at 1.91 to 1.98 Å, where Ge had 4 O at 1.70 to 1.78 Å (of which 1 O is now 2.65 Å away), and lies 0.4 Å off the site, and one O atom has moved 1.2 Å away from the defect's site.", "The defect's own relaxation in HSE06 gained 0.02 eV at +1, 0.02 eV at 0 and 0.02 eV at −1.", "At a charge of 0 the defect can capture a hole from the valence-band top, which frees 3.26 eV. The atoms then move, by 4.6 amu^½ Å in mass-weighted distance, and give 1.87 eV to phonons, so the emission peaks at 1.40 eV. Of that relaxation, 0.42 eV is the correction for the cell's size, mostly for the ions' polarisation beyond it. The motion and its forces are only those within the cell. By the forces that set off that motion, the phonons' mean energy is 52 meV, and so the Huang–Rhys factor is 36. That makes the band 0.73 eV wide at half its height in the cold, and 0.84 eV at 300 K. The two states' parabolas cross 0.26 eV up, which is the classical barrier to capture without light. Any error in HSE06's gap passes into these energies. Stiff modes rule the phonons' mean energy, so the Huang–Rhys factor is a lower bound. In our one test, HSE06 put the emission of C in GaN 0.6 eV too low.", "The levels on the other sites are only for information, and are from r²SCAN's energies in the first supercell, counted from HSE06's valence-band top. On Ge3 it costs 0.03 eV more in mid-gap, and has (+1/0) at 3.07 eV; (0/−1) at 3.44 eV. On Ge1 it costs 0.17 eV more in mid-gap, and has (+1/0) at 2.88 eV; (0/−1) at 3.15 eV.", "The charge 0 is stable by only 0.10 eV, which is within this method's error, so it may not be stable at all. HSE06 often makes so wide a gap too narrow, by a few tenths of an eV or, in the widest, by over 2 eV, so levels may lie further from one edge or both than is given, and one just inside the true gap may be missed.", "The remaining notes are on the crystal's structure and ground state.", "The crystal lies 12 meV per atom above another structure of this formula, one from the Materials Project in space group I4_1/a."]}, "run_times": {"this_property": ["Our DFT code, r²SCAN single point (30 atoms, 24 k-points): 8 s on 16 vCPUs (AMD EPYC).", "Our DFT code, HSE06 single point with band energies (30 atoms, 18 k-points, bands at 6 k-points): 3.8 min on 16 vCPUs (AMD EPYC).", "Our DFT code, r²SCAN single point with band energies (30 atoms, 48 k-points, bands at 4 k-points): 12 s on 16 vCPUs (AMD EPYC).", "Our DFT code, r²SCAN DFPT Γ-point phonons, permittivity and Born charges with their ground state (30 atoms, 24 k-points, further k-points of its own for the field's response): 2.0 min on 16 vCPUs (AMD EPYC).", "pydefect, finite-size charge corrections, 51 runs: 1 to 3 s each on 4 vCPUs (AMD EPYC), summing to 92 s.", "Its runs, timed or not, include those on the perfect crystal, and the semilocal search for the defect's structures."]}}